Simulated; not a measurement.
{"formula": "C8H4F6N4Zn", "space_group": "P6_4", "property": "spin–orbit splittings at the band edges", "method": {"name": "r²SCAN with spin–orbit coupling", "program": "dft", "known_error": "In our tests on 11 semiconductors with no atom heavier than tellurium, r²SCAN's split-off energies were typically 5% under the measured ones (in Carrier and Wei, arXiv:cond-mat/0403409), while its gaps are usually too narrow, and its spin splittings have had only one test against measurement (Sakano et al., arXiv:1205.3005)."}, "notes": ["The bands, and so the gap, were made self-consistent with spin–orbit coupling, with no atom moved.", "Coordinates of k are in the reciprocal axes of the conventional cell.", "The remaining notes are on the crystal's structure and ground state.", "The gap in r²SCAN+rVV10 is typically 20 to 30% too narrow, by our tests."], "caution": "The crystal's structure or ground state is in some doubt; see the notes after the results.", "structure": {"cell": {"a": 8.375, "c": 13.057}, "sites": [["Zn", "3b", 0.5, 0.5, 0.0009], ["C", "6c", 0.0375, 0.2491, 0.8147], ["C", "6c", 0.1115, 0.8583, 0.5633], ["C", "6c", 0.2413, 0.7226, 0.4908], ["C", "6c", 0.2903, 0.579, 0.465], ["N", "6c", 0.125, 0.4187, 0.7683], ["N", "6c", 0.1314, 0.7063, 0.5691], ["H", "6c", 0.0262, 0.8796, 0.6169], ["H", "6c", 0.0933, 0.8611, 0.7882], ["F", "6c", 0.17, 0.4513, 0.399], ["F", "6c", 0.1958, 0.5427, 0.0872], ["F", "6c", 0.1945, 0.7065, 0.2158]], "relaxed_in": "r²SCAN+rVV10", "starting_structure": "a measured one from the Crystallography Open Database"}, "values": {"r²SCAN_gap_without_the_coupling_eV": 4.81, "r²SCAN_gap_with_the_coupling_eV": 4.81, "valence_top_at": "near k = (0.5, 0, 0.33)", "conduction_bottom_at": "Γ", "valence_spin_splitting_meV": 0, "valence_spin_splitting_coefficient_α_eV_Å": "under 0.05", "conduction_spin_splitting_meV": 0, "conduction_spin_splitting_coefficient_α_eV_Å": "under 0.05"}, "ground_state": {"method": "r²SCAN+rVV10", "program": "dft", "energy_above_hull_meV_per_atom": 264, "magnetic_order": "none"}, "notes_on_the_results": {"notes": ["Without the coupling, neither edge is a threefold level that lies clear of the other bands, so no split-off energy is given.", "Spins at the valence edge: the band's two branches lie within 1 meV of each other. Near L they have no splitting that is linear in k, or one with a coefficient under 0.05 eV Å.", "Spins at the conduction edge: the band's two branches lie within 1 meV of each other. Near Γ they have no splitting that is linear in k, or one with a coefficient under 0.05 eV Å.", "The remaining notes are on the crystal's structure and ground state.", "Its volume ends 8% smaller than in the measured structure from which it began."]}, "run_times": {"this_property": ["r²SCAN single point, 2 runs (69 atoms): 12 s (18 k-points) and 17 s (75 k-points) on 16 vCPUs (AMD EPYC).", "r²SCAN single point with band energies, 3 runs (69 atoms, 18 k-points): from 33 s (bands at 21 k-points) to 1.9 min (bands at 37 k-points) on 16 vCPUs, summing to 3.1 min.", "r²SCAN+SOC single point with band energies (69 atoms, 18 k-points, with a search for the band edges over many further k-points): 2.7 min on 16 vCPUs (AMD EPYC).", "Together these used 1.7 vCPU-hours."]}}